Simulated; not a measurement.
{"formula": "ZrO2", "space_group": "P2_1/c", "property": "the elastic constants, and the bulk, shear and Young's moduli", "method": {"name": "small strains, starting from the crystal as relaxed in optB88-vdW", "program": "VASP 6.6.1", "run_in": "optB88-vdW", "as_run": ["VASP strained the relaxed crystal, in optB88-vdW."], "by_quantity": ["bulk modulus: optB88-vdW, Hill's mean"], "in_general": "The cell is strained slightly along each independent direction, its atoms are relaxed, and the elastic constants are read from the stresses, in the ground state's own method and magnetic order. The moduli are Hill's means for a dense polycrystal at 0 K. They say how a perfect crystal gives at first, and nothing of when it yields or breaks. Our DFT code, VASP or ABINIT gives the forces and stresses, and our own scripts fit the constants to them. Outside our DFT code they also relax the atoms, and they correct VASP's stress for its cutoff."}, "notes": ["VASP strained the relaxed crystal, in optB88-vdW."], "values": {"bulk_modulus_in_GPa": 172, "shear_modulus_in_GPa": 88, "Young's_modulus_in_GPa": 225}, "structure": {"cell": {"a": 5.162, "b": 5.251, "c": 5.338, "beta": 99.27}, "sites": [["Zr", "4e", 0.2235, 0.042, 0.2903], ["O", "4e", 0.052, 0.742, 0.5209], ["O", "4e", 0.4285, 0.1621, 0.66]], "relaxed_in": "optB88-vdW", "starting_structure": "a measured one from the Crystallography Open Database"}, "notes_on_the_results": {"notes": ["Elastic constants in GPa (atoms relaxed under strains of about 1%, x along a and y in the plane of a and b): C₁₁ = 295, C₁₂ = 164, C₁₃ = 78.2, C₂₂ = 387, C₂₃ = 149, C₃₃ = 224, C₄₄ = 83.3, C₅₅ = 84.3, C₆₆ = 125, C₁₅ = 46.7, C₂₅ = −4.3, C₃₅ = 12.6, C₄₆ = −9.5.", "A polycrystal, by Hill's mean: bulk modulus 172 GPa, shear modulus 87.8 GPa, Young's modulus 225 GPa, Poisson's ratio 0.28."]}, "run_times": {"this_calculation": ["The learned potential PET-OMat, finite-difference Hessian to precondition DFT's relaxation, 9 runs (12 atoms): 12 to 15 s each on 4 vCPUs (AMD EPYC), summing to 1.9 min.", "VASP, optB88-vdW relaxation in a fixed cell for the elastic constants, 9 runs (12 atoms, 126 k-points): from 1.7 min (2 steps) to 7.9 min (5 steps) on 16 vCPUs, summing to 44 min.", "Together these used 12 vCPU-hours."]}}